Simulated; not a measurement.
{"series": "Loss of a proton from Sn(II) with 1 × catecholate, at a net charge of q", "what_changes": "the net charge q, by protons", "about": "These values are gathered from the members' own records, and the series may have further members that aren't given here. A pair of members is compared in the methods that have both. The methods disagree on it if two put it in opposite orders, each by more than any stated margin, and it's otherwise too close to tell if one is within that margin. Signs are counted likewise. A percentage is null where the mean size is within the margin. Agreement between methods doesn't show that they're right.", "quantities": [{"quantity": "pKa, with 12 outer waters", "methods_and_checks": ["Single points in def2-TZVPD and SMD water, with any CCSD(T) in a local approximation (DLPNO) and near its basis limit, on B3LYP-D4's structures and vibrations of the lowest forms that a learned potential proposed, at 25 °C. Any CCSD(T) has ωB97M-V's outer waters. All methods share their arrangements, which scatter by about 6 kJ/mol a solute, so small differences between members may be chance. Against 183 pKa values of complexes and oxoacids that were measured, or follow from measured constants, ωB97M-V's values with 12 outer waters were 1.6 powers of ten off on average (26% of their mean size), with a mean error of −0.3. The other methods' average misses were: PBE0-D3(BJ) 2.2, r²SCAN-D4 2.6, CCSD(T) 2.1 (on 81). Between like-charged cases that differ only in the ion or the ligand, the 1548 changes were off by 55% of their measured mean size, and 90% of the 1221 of a power of ten or more had the right sign. Within one oxidation state, the 563 changes were off by 80% of their measured mean size, and 85% of the 362 of a power of ten or more had the right sign. The check of ωB97M-V, whose marks were 2 powers of ten, 50% and 85%, was missed. "], "members": [{"member": "q = +1", "note": "[Sn(C₆H₅O₂)(H₂O)₂]⁺ ⇌ [Sn(C₆H₄O₂)(H₂O)₂] + H⁺.", "ωB97M-V": 1.9, "PBE0-D3(BJ)": 1.0, "r²SCAN-D4": 1.0, "CCSD(T)": 1.2}, {"member": "q = 0", "note": "[Sn(C₆H₄O₂)(H₂O)₂] ⇌ [Sn(C₆H₄O₂)(OH)]⁻ + H₂O + H⁺.", "ωB97M-V": 6.7, "PBE0-D3(BJ)": 5.2, "r²SCAN-D4": 4.6, "CCSD(T)": 6.1}], "agreement": {"margin": 0.5, "all methods": {"on_each_member's_sign": {"agree": 2, "disagree": 0}, "on_each_pair's_order": {"agree": 1, "disagree": 0}}, "PBE0-D3(BJ) against ωB97M-V": {"on_each_member's_sign": {"agree": 2, "disagree": 0}, "on_each_pair's_order": {"agree": 1, "disagree": 0}, "mean_difference": -1.2, "mean_absolute_difference_as_percent_of_the_mean_size": 27.9, "mean_absolute_difference_in_changes_between_members_as_percent_of_their_mean_size": 12.5}, "r²SCAN-D4 against ωB97M-V": {"on_each_member's_sign": {"agree": 2, "disagree": 0}, "on_each_pair's_order": {"agree": 1, "disagree": 0}, "mean_difference": -1.5, "mean_absolute_difference_as_percent_of_the_mean_size": 34.9, "mean_absolute_difference_in_changes_between_members_as_percent_of_their_mean_size": 25.0}, "CCSD(T) against ωB97M-V": {"on_each_member's_sign": {"agree": 2, "disagree": 0}, "on_each_pair's_order": {"agree": 1, "disagree": 0}, "mean_difference": -0.65, "mean_absolute_difference_as_percent_of_the_mean_size": 15.1, "mean_absolute_difference_in_changes_between_members_as_percent_of_their_mean_size": 2.1}}}, {"quantity": "pKa, with no outer waters", "methods_and_checks": ["Single points in def2-TZVPD and SMD water, with any CCSD(T) in a local approximation (DLPNO) and near its basis limit, on B3LYP-D4's structures and vibrations of the lowest forms that a learned potential proposed, at 25 °C. Each species' form was chosen by ωB97M-V, allowing for outer waters, and so needn't be its lowest without them, or in another method. Against 184 pKa values of complexes and oxoacids that were measured, or follow from measured constants, ωB97M-V's values with no outer waters were 3.7 powers of ten off on average (61% of their mean size), with a mean error of −1.6. The other methods' average misses were: PBE0-D3(BJ) 3.7, r²SCAN-D4 3.6, LC-ωPBE-D3(BJ) 3.8, CCSD(T) 4.3 (on 98). Between like-charged cases that differ only in the ion or the ligand, the 1583 changes were off by 91% of their measured mean size, and 87% of the 1256 of a power of ten or more had the right sign. Within one oxidation state, the 564 changes were off by 118% of their measured mean size, and 85% of the 363 of a power of ten or more had the right sign. The check of ωB97M-V, whose marks were 2 powers of ten, 50% and 85%, was missed. "], "members": [{"member": "q = +1", "note": "[Sn(C₆H₅O₂)(H₂O)₂]⁺ ⇌ [Sn(C₆H₄O₂)(H₂O)₂] + H⁺.", "ωB97M-V": -2.0, "PBE0-D3(BJ)": 0.2, "r²SCAN-D4": -1.3, "LC-ωPBE-D3(BJ)": 0.4, "CCSD(T)": -1.1}, {"member": "q = 0", "note": "[Sn(C₆H₄O₂)(H₂O)₂] ⇌ [Sn(C₆H₄O₂)(OH)]⁻ + H₂O + H⁺.", "ωB97M-V": 4.2, "PBE0-D3(BJ)": 6.6, "r²SCAN-D4": 5.1, "LC-ωPBE-D3(BJ)": 6.2, "CCSD(T)": 5.3}], "agreement": {"margin": 0.5, "all methods": {"on_each_member's_sign": {"agree": 1, "disagree": 0, "too_close_to_tell": 1}, "on_each_pair's_order": {"agree": 1, "disagree": 0}}, "PBE0-D3(BJ) against ωB97M-V": {"on_each_member's_sign": {"agree": 1, "disagree": 0, "too_close_to_tell": 1}, "on_each_pair's_order": {"agree": 1, "disagree": 0}, "mean_difference": 2.3, "mean_absolute_difference_as_percent_of_the_mean_size": 74.2, "mean_absolute_difference_in_changes_between_members_as_percent_of_their_mean_size": 3.2}, "r²SCAN-D4 against ωB97M-V": {"on_each_member's_sign": {"agree": 2, "disagree": 0}, "on_each_pair's_order": {"agree": 1, "disagree": 0}, "mean_difference": 0.8, "mean_absolute_difference_as_percent_of_the_mean_size": 25.8, "mean_absolute_difference_in_changes_between_members_as_percent_of_their_mean_size": 3.2}, "LC-ωPBE-D3(BJ) against ωB97M-V": {"on_each_member's_sign": {"agree": 1, "disagree": 0, "too_close_to_tell": 1}, "on_each_pair's_order": {"agree": 1, "disagree": 0}, "mean_difference": 2.2, "mean_absolute_difference_as_percent_of_the_mean_size": 71.0, "mean_absolute_difference_in_changes_between_members_as_percent_of_their_mean_size": 6.5}, "CCSD(T) against ωB97M-V": {"on_each_member's_sign": {"agree": 2, "disagree": 0}, "on_each_pair's_order": {"agree": 1, "disagree": 0}, "mean_difference": 1.0, "mean_absolute_difference_as_percent_of_the_mean_size": 32.3, "mean_absolute_difference_in_changes_between_members_as_percent_of_their_mean_size": 3.2}}}]}